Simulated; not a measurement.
{"formula": "W2O3(PO4)2", "space_group": "Pnma", "property": "point defect", "of": {"defect": "Tb on W's site", "site_is_one_of": [["W", "4c", 0.0606, 0.25, 0.2356], ["W", "4c", 0.1975, 0.25, 0.597]]}, "method": {"name": "r²SCAN supercell at one k-point, searched from several starting structures in PBEsol, corrected for its size, and set against HSE06's band edges, with the 4f electrons of Tb held in the core, as many as Tb³⁺ has", "program": "VASP 6.6.1, with our DFT code for the band edges and the permittivity, and pydefect 0.10.1 for the correction", "known_error": "This sort of defect wasn't checked systematically, but donors' levels deeper than 0.1 eV were 0.4 eV from measured ones on average, and anion vacancies' 0.6 eV; any level at which the 4f shell of Tb gains or loses an electron is missing, and so is any charge that needs one; formation energies were 0.5 eV off for Schottky and Frenkel pairs, nearly all in halides, and a like calculation of neutral oxygen vacancies was 0.8 eV off."}, "notes": ["Charges from +3 to −3 were calculated, in a supercell of 120 atoms whose images lie 10.2 Å apart. There, at one mean-value k-point, away from Γ, VASP relaxed 24 defect structures with PBEsol, and then, with r²SCAN, the best at each charge that the defect held. A relaxation stops, often at its first step in the second functional, once it is predicted to gain under 4 meV more in the first or 8 meV in the second, and that gain is counted. One that runs out of steps may have up to 50 meV left. The size correction (after Kumagai and Oba) uses a static permittivity of 11.0 to 12.2 by axis.", "Each charge's spin was chosen at a k-point that splits degenerate levels, and in PBEsol unless another came close there, so a higher one may be the true one. This Tb has no valence electron left to give once the defect's charge is −3, so at −1 the further holes are on the host's atoms. Only the nearest neighbours are listed, so longer bonds may be left out.", "The remaining notes are on the crystal's structure and ground state.", "The gap in r²SCAN is typically 20 to 30% too narrow, by our tests."], "caution": "Some of these results are doubtful; see the notes after them.", "values": {"stable_charges": null, "transition_levels": null}, "structure": {"cell": {"a": 15.841, "b": 6.256, "c": 8.019}, "sites": [["W", "4c", 0.0606, 0.25, 0.2356], ["W", "4c", 0.1975, 0.25, 0.597], ["P", "4c", 0.2449, 0.25, 0.003], ["P", "4c", 0.4153, 0.25, 0.5915], ["O", "4c", 0.1043, 0.25, 0.6985], ["O", "4c", 0.1525, 0.25, 0.0399], ["O", "4c", 0.157, 0.25, 0.376], ["O", "4c", 0.2617, 0.25, 0.8148], ["O", "4c", 0.3278, 0.25, 0.5176], ["O", "4c", 0.4813, 0.25, 0.453], ["O", "4c", 0.4881, 0.25, 0.1097], ["O", "8d", 0.0683, 0.5556, 0.206], ["O", "8d", 0.2095, 0.556, 0.5818]], "relaxed_in": "r²SCAN", "starting_structure": "a calculated one from the Materials Project"}, "ground_state": {"method": "r²SCAN", "program": "our DFT code", "energy_above_hull_meV_per_atom": 0, "magnetic_order": "none"}, "notes_on_the_results": {"notes": ["The band edges are HSE06's, by our DFT code, 4.0 eV apart. Aligned by the mean electrostatic potential, HSE06's valence-band top lies 0.78 eV below r²SCAN's, and its conduction-band bottom 0.39 eV above r²SCAN's, whose gap is 2.79 eV with the supercell's settings. These values leave out spin–orbit coupling, which hardly changes the ground state's gap. Unless it is said below, a deep level stays put while those edges move, so its depth changes by that edge's shift.", "The defect's levels aren't settled, since at a charge of +2 and +1 a run didn't finish or didn't settle.", "The study goes on without counting those runs of the defect, so none of the numbers below is settled. That leaves no calculated state at a charge of +1, though one there may be stable. It may lie far lower, so any formation energy below may be far too high, and any charge beyond those that were calculated is a guess. As the Fermi level rises through the gap, the defect's charge goes from +2 to 0, then −1, then −3. (+2/0) isn't settled: at a charge of +1, a state that holds its electron may be missing. Whatever that state's energy, the charges +2 and 0 cross 0.59 eV above the valence-band top and 3.37 eV below the conduction-band bottom. The charge of 0 may not be stable at all, since the state at a charge of +1 may lie lower. (0/−1) lies 2.64 eV above the valence-band top and 1.32 eV below the conduction-band bottom. (−1/−3) lies 3.12 eV above the valence-band top and 0.84 eV below the conduction-band bottom. It takes more than one electron at once (negative U), and there the charge −2 lies 0.26 eV higher. At a charge of +2 the hole has a wide orbital made of the band's own states, so that hole's energy is counted from the valence-band top, and moves with it from r²SCAN to HSE06.", "At a charge of −3, it has 5 O at 2.17 to 2.29 Å, where W had 5 O at 1.69 to 2.02 Å, and lies 0.9 Å off the site, and one O atom has moved 1.3 Å away from the defect's site. At a charge of −1, it has 6 O at 2.14 to 2.42 Å, where W had 6 O at 1.69 to 2.16 Å, and lies 0.6 Å off the site, and 2 O atoms have moved 0.9 to 1.1 Å off their sites, and two O have formed a bond of 1.43 Å. At a charge of 0, with one unpaired electron and 94% of the atoms' spin on two O, it has 6 O at 2.14 to 2.53 Å, where W had 6 O at 1.69 to 2.16 Å, and lies 0.7 Å off the site, and one O atom has moved 1.2 Å off its site, and two O have formed a bond of 1.34 Å. At a charge of +2, with three unpaired electrons and 56% of the atoms' spin on two O, it has 5 O at 2.14 to 2.50 Å, where W had 6 O at 1.69 to 2.16 Å (of which 2 O are now 2.66 to 2.78 Å away), and lies 1.0 Å off the site, and 3 O atoms have moved 0.9 to 1.2 Å off their sites, and two O have formed a bond of 1.23 Å.", "Formation energy, not settled: 4.66 eV with the Fermi level in mid-gap (3.48 eV at the valence-band top and 1.66 eV at the conduction-band bottom), under the conditions of growth that favour the defect most, with chemical potentials, counted from the elements at 0 K, of −10.15 eV for Tb and −5.95 eV for W, in equilibrium with O₂ gas at 1000 K and 1 bar and solid TbPO₄ from the Materials Project. The competing phases have Tb only as trivalent, so a real phase with another valence could raise the defect's least cost.", "At a charge of −1 the defect can capture a hole from the valence-band top, which frees 2.64 eV. Its luminescence isn't settled, since its levels aren't, so these numbers are only for information. The atoms then move, by 4.0 amu^½ Å in mass-weighted distance, and give 1.19 eV to phonons, so the emission peaks at 1.45 eV. Of that relaxation, 0.25 eV is the correction for the cell's size, mostly for the ions' polarisation beyond it. The motion and its forces are only those within the cell. By the forces that set off that motion, the phonons' mean energy is 71 meV, and so the Huang–Rhys factor is 17. That makes the band 0.69 eV wide at half its height in the cold, and 0.73 eV at 300 K. The two states' parabolas cross 0.44 eV up, which is the classical barrier to capture without light. Any error in HSE06's gap passes into these energies.", "At a charge of +2 at least one starting structure didn't settle, or rearranged the whole cell, and is left out. It didn't settle on every site, so a lower one may have been missed. The 4f electrons of Tb are held in the core, so any band edge, level or trapping that they would bring is left out."]}, "run_times": {"this_property": ["Our DFT code, r²SCAN single point (60 atoms, 12 k-points): 30 s on 4 vCPUs (AMD EPYC).", "Our DFT code, HSE06 single point with band energies (60 atoms, 8 k-points, bands at 2 k-points): 3.2 min on 32 vCPUs (AMD EPYC).", "Our DFT code, r²SCAN single point with band energies (60 atoms, 30 k-points, bands at 4 k-points): 20 s on 16 vCPUs (AMD EPYC).", "Our DFT code, r²SCAN DFPT Γ-point phonons, permittivity and Born charges with their ground state (60 atoms, 12 k-points, further k-points of its own for the field's response): 6.3 min on 16 vCPUs (AMD EPYC).", "pydefect, finite-size charge corrections, 36 runs: 2 to 10 s each on 4 vCPUs (AMD EPYC), summing to 2.4 min.", "Its runs, timed or not, include those on the perfect crystal, and any on an element, but not those behind its hull of competing phases."]}}